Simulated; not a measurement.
{"series": "the Si vacancy in a stack of SiO₂ on 4H-SiC(11-20), by its depth at interface 2, 4H-SiC(11-20) under SiO₂", "what_changes": "its depth, and with it the local bonds and strain, and the potential of any built-in field, which in a glass is an accident of this small cell", "about": "These values are gathered from the members' own records, and the series may have further members that aren't given here. A pair of members is compared in the methods that have both. The methods disagree on it if two put it in opposite orders, each by more than any stated margin, and it's otherwise too close to tell if one is within that margin. Signs are counted likewise. A percentage is null where the mean size is within the margin. Agreement between methods doesn't show that they're right.", "quantities": [{"quantity": "the level +2/+1, in eV over the valence edge of 4H-SiC", "methods_and_checks": ["Plane-wave PAW DFT, with waves that fade out about a cutoff of 510 eV and end at 561, the one k-point (¼, ¼, ¼) and 0.01 eV of Gaussian smearing. The meta-GGA r²SCAN and the screened hybrid HSE06 each relaxed all the atoms, at a fixed lattice. Each cell is a periodic stack of 200 to 350 atoms or so, and a charge's images are corrected for in a model of layered dielectrics. Each charge has the lowest form that a search found near that site with the charge kept at the defect. Where a level lies outside the stack's gap, one of its charges is only metastable, and may lie several eV over a form that gives its carrier to the bands. A layer's band edges are calculated apart, in the same functional on a k-mesh, and lined up by the potential at its inner atoms. They are the bulk material's, and lack a thin layer's confinement, though a monolayer's are those of the lone sheet. A crystal's have r²SCAN's shift from spin–orbit coupling, which nothing else has, and a glass's lie in the tails of its bands. Against 10 measured levels of dangling bonds at Si and SiC under SiO₂, HSE06 was 0.58 eV off on average (28% of the gap). That failed our check, as it did no better between like cases than predicting no change. On Si its +1/0 levels were on average 0.31 eV too low (28%), and its 0/−1 levels 0.13 eV too high (12%). On SiC those of a C adatom over a second-layer C, which may not be the measured centre, were 2.01 eV too high (62%). On the hollow site, which was tried afterwards, its +1/0 level was 0.43 eV too low (13%), and its 0/−1 level 0.92 eV too high (28%). Against 46 measured levels of main-group defects in bulk crystals, placed in the middle of such stacks' channels, HSE06 gave a value for 43, and was 0.13 eV off on average (7% of the gap). That missed our marks, but beat predicting no change between like cases. Against 24 measured levels of transition metals placed likewise, HSE06 was 0.18 eV off on average (13% of the gap). That passed our check. Against 9 measured levels in insulators, which are less surely assigned, HSE06 gave a value for 7, and was 0.54 eV off on average (8% of the insulator's calculated gap), mostly too low. That missed our marks, but beat predicting no change between like cases. Against 36 measured valence offsets at insulators, HSE06 was 0.73 eV off on average (36% of their size), mostly too low. That missed our marks, but beat predicting no change between like cases. HSE06's isotropic hyperfine couplings were a median of 22% from 9 measured ones. That missed our marks, but beat predicting no change between like cases."], "members": [{"member": "0.7 Å into the 4H-SiC from interface 2, 4H-SiC(11-20) under SiO₂ (at Si13, which was bonded to three C and one O)", "note": "In HSE06's charge +2, +1, 0, −1 and −2 a neighbouring C has moved into the vacant site and left its own, which makes another defect. In HSE06 these atoms have left their sites in the clean stack, by up to 2.8 Å: in charge +2 and +1, O214; in charge 0, −1 and −2, Si15. The energies and levels of such a charge include that rearrangement. In HSE06's charge 0, −1 and −2 the defect's rebonding has left C16 short of a bond, about 5 Å away and 0.5 Å into the 4H-SiC from interface 2, 4H-SiC(11-20) under SiO₂. In charge 0 and −1 an unpaired electron is centred there. In HSE06's charge 0, −1 and −2 the defect's rebonding has left C32 short of a bond, about 4 Å away and 2.4 Å into the 4H-SiC from interface 2, 4H-SiC(11-20) under SiO₂. In charge 0 an unpaired electron is centred there. A carrier on such an atom counts as staying at the defect, but the place given and the model of the images don't follow it there. A cell of twice the area moves HSE06's energy of charge +2 by -0.15 eV, so the values aren't converged to better than that.", "HSE06": 1.23, "HISS": 1.39, "TASK": 0.98, "r²SCAN": 0.81}, {"member": "2.2 Å into the 4H-SiC from interface 2, 4H-SiC(11-20) under SiO₂ (at Si31, which was bonded to four C)", "note": "In HSE06's charge +2, +1, 0, −1 and −2 a neighbouring C has moved into the vacant site and left its own, which makes another defect. In HSE06 these atoms have left their sites in the clean stack, by up to 3.0 Å: in charge +2, +1 and 0, O199; in charge −1 and −2, C12 and O199. The energies and levels of such a charge include that rearrangement. In charge 0 the atoms ended in different forms in HSE06 and r²SCAN, so part of their difference is one of structure.", "HSE06": 1.2, "HISS": 1.35, "TASK": 0.93, "r²SCAN": 0.82}, {"member": "3.8 Å into the 4H-SiC from interface 2, 4H-SiC(11-20) under SiO₂ (at Si45, which was bonded to four C)", "note": "In HSE06's charge +2, +1 and 0 a neighbouring C has moved into the vacant site and left its own, which makes another defect. So a level between such a charge and another joins two different defects.", "HSE06": 1.26, "HISS": 1.42, "TASK": 1.02, "r²SCAN": 0.88}, {"member": "5.3 Å into the 4H-SiC from interface 2, 4H-SiC(11-20) under SiO₂ (at Si59, which was bonded to four C)", "note": "In HSE06's charge +2, +1 and 0 a neighbouring C has moved into the vacant site and left its own, which makes another defect. So a level between such a charge and another joins two different defects.", "HSE06": 1.27, "HISS": 1.42, "TASK": 1.06, "r²SCAN": 0.89}, {"member": "6.8 Å into the 4H-SiC from interface 2, 4H-SiC(11-20) under SiO₂ (at Si77, which was bonded to four C)", "note": "In HSE06's charge +2, +1 and 0 a neighbouring C has moved into the vacant site and left its own, which makes another defect. So a level between such a charge and another joins two different defects.", "HSE06": 1.32, "HISS": 1.49, "TASK": 1.08, "r²SCAN": 0.94}], "agreement": {"margin": 0.05, "HISS against HSE06": {"on_each_member's_sign": {"agree": 5, "disagree": 0}, "on_each_pair's_order": {"agree": 5, "disagree": 0, "too_close_to_tell": 5}, "mean_difference": 0.158, "mean_absolute_difference_as_percent_of_the_mean_size": 12.6, "mean_absolute_difference_in_changes_between_members_as_percent_of_their_mean_size": 17.9}, "TASK against HSE06": {"on_each_member's_sign": {"agree": 5, "disagree": 0}, "on_each_pair's_order": {"agree": 5, "disagree": 0, "too_close_to_tell": 5}, "mean_difference": -0.242, "mean_absolute_difference_as_percent_of_the_mean_size": 19.3, "mean_absolute_difference_in_changes_between_members_as_percent_of_their_mean_size": 46.4}, "r²SCAN against HSE06": {"on_each_member's_sign": {"agree": 5, "disagree": 0}, "on_each_pair's_order": {"agree": 5, "disagree": 0, "too_close_to_tell": 5}, "mean_difference": -0.388, "mean_absolute_difference_as_percent_of_the_mean_size": 30.9, "mean_absolute_difference_in_changes_between_members_as_percent_of_their_mean_size": 28.6}}}, {"quantity": "the level +1/0, in eV over the valence edge of 4H-SiC", "methods_and_checks": ["Plane-wave PAW DFT, with waves that fade out about a cutoff of 510 eV and end at 561, the one k-point (¼, ¼, ¼) and 0.01 eV of Gaussian smearing. The meta-GGA r²SCAN and the screened hybrid HSE06 each relaxed all the atoms, at a fixed lattice. Each cell is a periodic stack of 200 to 350 atoms or so, and a charge's images are corrected for in a model of layered dielectrics. Each charge has the lowest form that a search found near that site with the charge kept at the defect. Where a level lies outside the stack's gap, one of its charges is only metastable, and may lie several eV over a form that gives its carrier to the bands. A layer's band edges are calculated apart, in the same functional on a k-mesh, and lined up by the potential at its inner atoms. They are the bulk material's, and lack a thin layer's confinement, though a monolayer's are those of the lone sheet. A crystal's have r²SCAN's shift from spin–orbit coupling, which nothing else has, and a glass's lie in the tails of its bands. Against 10 measured levels of dangling bonds at Si and SiC under SiO₂, HSE06 was 0.58 eV off on average (28% of the gap). That failed our check, as it did no better between like cases than predicting no change. On Si its +1/0 levels were on average 0.31 eV too low (28%), and its 0/−1 levels 0.13 eV too high (12%). On SiC those of a C adatom over a second-layer C, which may not be the measured centre, were 2.01 eV too high (62%). On the hollow site, which was tried afterwards, its +1/0 level was 0.43 eV too low (13%), and its 0/−1 level 0.92 eV too high (28%). Against 46 measured levels of main-group defects in bulk crystals, placed in the middle of such stacks' channels, HSE06 gave a value for 43, and was 0.13 eV off on average (7% of the gap). That missed our marks, but beat predicting no change between like cases. Against 24 measured levels of transition metals placed likewise, HSE06 was 0.18 eV off on average (13% of the gap). That passed our check. Against 9 measured levels in insulators, which are less surely assigned, HSE06 gave a value for 7, and was 0.54 eV off on average (8% of the insulator's calculated gap), mostly too low. That missed our marks, but beat predicting no change between like cases. Against 36 measured valence offsets at insulators, HSE06 was 0.73 eV off on average (36% of their size), mostly too low. That missed our marks, but beat predicting no change between like cases. HSE06's isotropic hyperfine couplings were a median of 22% from 9 measured ones. That missed our marks, but beat predicting no change between like cases."], "members": [{"member": "0.7 Å into the 4H-SiC from interface 2, 4H-SiC(11-20) under SiO₂ (at Si13, which was bonded to three C and one O)", "note": "In HSE06 these two charges are never the lowest together. In HSE06's charge +2, +1, 0, −1 and −2 a neighbouring C has moved into the vacant site and left its own, which makes another defect. In HSE06 these atoms have left their sites in the clean stack, by up to 2.8 Å: in charge +2 and +1, O214; in charge 0, −1 and −2, Si15. The energies and levels of such a charge include that rearrangement. In HSE06's charge 0, −1 and −2 the defect's rebonding has left C16 short of a bond, about 5 Å away and 0.5 Å into the 4H-SiC from interface 2, 4H-SiC(11-20) under SiO₂. In charge 0 and −1 an unpaired electron is centred there. In HSE06's charge 0, −1 and −2 the defect's rebonding has left C32 short of a bond, about 4 Å away and 2.4 Å into the 4H-SiC from interface 2, 4H-SiC(11-20) under SiO₂. In charge 0 an unpaired electron is centred there. A carrier on such an atom counts as staying at the defect, but the place given and the model of the images don't follow it there. A cell of twice the area moves HSE06's energy of charge +2 by -0.15 eV, so the values aren't converged to better than that.", "HSE06": 2.94, "HISS": 3.16, "TASK": 2.18, "r²SCAN": 2.21}, {"member": "2.2 Å into the 4H-SiC from interface 2, 4H-SiC(11-20) under SiO₂ (at Si31, which was bonded to four C)", "note": "In HSE06 these two charges are never the lowest together. In HSE06's charge +2, +1, 0, −1 and −2 a neighbouring C has moved into the vacant site and left its own, which makes another defect. In HSE06 these atoms have left their sites in the clean stack, by up to 3.0 Å: in charge +2, +1 and 0, O199; in charge −1 and −2, C12 and O199. The energies and levels of such a charge include that rearrangement. In charge 0 the atoms ended in different forms in HSE06 and r²SCAN, so part of their difference is one of structure.", "HSE06": 2.51, "HISS": 2.97, "TASK": 2.2, "r²SCAN": 2.05}, {"member": "3.8 Å into the 4H-SiC from interface 2, 4H-SiC(11-20) under SiO₂ (at Si45, which was bonded to four C)", "note": "In HSE06's charge +2, +1 and 0 a neighbouring C has moved into the vacant site and left its own, which makes another defect. So a level between such a charge and another joins two different defects.", "HSE06": 2.04, "HISS": 2.35, "TASK": 1.86, "r²SCAN": 1.64}, {"member": "5.3 Å into the 4H-SiC from interface 2, 4H-SiC(11-20) under SiO₂ (at Si59, which was bonded to four C)", "note": "In HSE06's charge +2, +1 and 0 a neighbouring C has moved into the vacant site and left its own, which makes another defect. So a level between such a charge and another joins two different defects.", "HSE06": 1.93, "HISS": 2.29, "TASK": 1.61, "r²SCAN": 1.51}, {"member": "6.8 Å into the 4H-SiC from interface 2, 4H-SiC(11-20) under SiO₂ (at Si77, which was bonded to four C)", "note": "In HSE06's charge +2, +1 and 0 a neighbouring C has moved into the vacant site and left its own, which makes another defect. So a level between such a charge and another joins two different defects.", "HSE06": 2.03, "HISS": 2.34, "TASK": 1.85, "r²SCAN": 1.63}], "agreement": {"margin": 0.05, "HISS against HSE06": {"on_each_member's_sign": {"agree": 5, "disagree": 0}, "on_each_pair's_order": {"agree": 8, "disagree": 0, "too_close_to_tell": 2}, "mean_difference": 0.332, "mean_absolute_difference_as_percent_of_the_mean_size": 14.5, "mean_absolute_difference_in_changes_between_members_as_percent_of_their_mean_size": 21.2}, "TASK against HSE06": {"on_each_member's_sign": {"agree": 5, "disagree": 0}, "on_each_pair's_order": {"agree": 8, "disagree": 0, "too_close_to_tell": 2}, "mean_difference": -0.35, "mean_absolute_difference_as_percent_of_the_mean_size": 15.3, "mean_absolute_difference_in_changes_between_members_as_percent_of_their_mean_size": 52.0}, "r²SCAN against HSE06": {"on_each_member's_sign": {"agree": 5, "disagree": 0}, "on_each_pair's_order": {"agree": 9, "disagree": 0, "too_close_to_tell": 1}, "mean_difference": -0.482, "mean_absolute_difference_as_percent_of_the_mean_size": 21.0, "mean_absolute_difference_in_changes_between_members_as_percent_of_their_mean_size": 28.8}}}, {"quantity": "the level +1/−1, in eV over the valence edge of 4H-SiC", "methods_and_checks": ["Plane-wave PAW DFT, with waves that fade out about a cutoff of 510 eV and end at 561, the one k-point (¼, ¼, ¼) and 0.01 eV of Gaussian smearing. The meta-GGA r²SCAN and the screened hybrid HSE06 each relaxed all the atoms, at a fixed lattice. Each cell is a periodic stack of 200 to 350 atoms or so, and a charge's images are corrected for in a model of layered dielectrics. Each charge has the lowest form that a search found near that site with the charge kept at the defect. Where a level lies outside the stack's gap, one of its charges is only metastable, and may lie several eV over a form that gives its carrier to the bands. A layer's band edges are calculated apart, in the same functional on a k-mesh, and lined up by the potential at its inner atoms. They are the bulk material's, and lack a thin layer's confinement, though a monolayer's are those of the lone sheet. A crystal's have r²SCAN's shift from spin–orbit coupling, which nothing else has, and a glass's lie in the tails of its bands. Against 10 measured levels of dangling bonds at Si and SiC under SiO₂, HSE06 was 0.58 eV off on average (28% of the gap). That failed our check, as it did no better between like cases than predicting no change. On Si its +1/0 levels were on average 0.31 eV too low (28%), and its 0/−1 levels 0.13 eV too high (12%). On SiC those of a C adatom over a second-layer C, which may not be the measured centre, were 2.01 eV too high (62%). On the hollow site, which was tried afterwards, its +1/0 level was 0.43 eV too low (13%), and its 0/−1 level 0.92 eV too high (28%). Against 46 measured levels of main-group defects in bulk crystals, placed in the middle of such stacks' channels, HSE06 gave a value for 43, and was 0.13 eV off on average (7% of the gap). That missed our marks, but beat predicting no change between like cases. Against 24 measured levels of transition metals placed likewise, HSE06 was 0.18 eV off on average (13% of the gap). That passed our check. Against 9 measured levels in insulators, which are less surely assigned, HSE06 gave a value for 7, and was 0.54 eV off on average (8% of the insulator's calculated gap), mostly too low. That missed our marks, but beat predicting no change between like cases. Against 36 measured valence offsets at insulators, HSE06 was 0.73 eV off on average (36% of their size), mostly too low. That missed our marks, but beat predicting no change between like cases. HSE06's isotropic hyperfine couplings were a median of 22% from 9 measured ones. That missed our marks, but beat predicting no change between like cases."], "members": [{"member": "0.7 Å into the 4H-SiC from interface 2, 4H-SiC(11-20) under SiO₂ (at Si13, which was bonded to three C and one O)", "note": "In HSE06's charge +2, +1, 0, −1 and −2 a neighbouring C has moved into the vacant site and left its own, which makes another defect. In HSE06 these atoms have left their sites in the clean stack, by up to 2.8 Å: in charge +2 and +1, O214; in charge 0, −1 and −2, Si15. The energies and levels of such a charge include that rearrangement. In HSE06's charge 0, −1 and −2 the defect's rebonding has left C16 short of a bond, about 5 Å away and 0.5 Å into the 4H-SiC from interface 2, 4H-SiC(11-20) under SiO₂. In charge 0 and −1 an unpaired electron is centred there. In HSE06's charge 0, −1 and −2 the defect's rebonding has left C32 short of a bond, about 4 Å away and 2.4 Å into the 4H-SiC from interface 2, 4H-SiC(11-20) under SiO₂. In charge 0 an unpaired electron is centred there. A carrier on such an atom counts as staying at the defect, but the place given and the model of the images don't follow it there. A cell of twice the area moves HSE06's energy of charge +2 by -0.15 eV, so the values aren't converged to better than that.", "HSE06": 2.31, "HISS": 2.65, "TASK": 1.7, "r²SCAN": 1.74}, {"member": "2.2 Å into the 4H-SiC from interface 2, 4H-SiC(11-20) under SiO₂ (at Si31, which was bonded to four C)", "note": "In HSE06's charge +2, +1, 0, −1 and −2 a neighbouring C has moved into the vacant site and left its own, which makes another defect. In HSE06 these atoms have left their sites in the clean stack, by up to 3.0 Å: in charge +2, +1 and 0, O199; in charge −1 and −2, C12 and O199. The energies and levels of such a charge include that rearrangement. In charge 0 the atoms ended in different forms in HSE06 and r²SCAN, so part of their difference is one of structure.", "HSE06": 2.3, "HISS": 2.67, "TASK": 2.16, "r²SCAN": 1.85}, {"member": "3.8 Å into the 4H-SiC from interface 2, 4H-SiC(11-20) under SiO₂ (at Si45, which was bonded to four C)", "note": "In HSE06's charge +2, +1 and 0 a neighbouring C has moved into the vacant site and left its own, which makes another defect. So a level between such a charge and another joins two different defects.", "HSE06": 2.06, "HISS": 2.18, "TASK": 1.38, "r²SCAN": 1.42}, {"member": "5.3 Å into the 4H-SiC from interface 2, 4H-SiC(11-20) under SiO₂ (at Si59, which was bonded to four C)", "note": "In HSE06's charge +2, +1 and 0 a neighbouring C has moved into the vacant site and left its own, which makes another defect. So a level between such a charge and another joins two different defects.", "HSE06": 1.99, "HISS": 2.11, "TASK": 1.3, "r²SCAN": 1.35}, {"member": "6.8 Å into the 4H-SiC from interface 2, 4H-SiC(11-20) under SiO₂ (at Si77, which was bonded to four C)", "note": "In HSE06's charge +2, +1 and 0 a neighbouring C has moved into the vacant site and left its own, which makes another defect. So a level between such a charge and another joins two different defects.", "HSE06": 2.06, "HISS": 2.18, "TASK": 1.4, "r²SCAN": 1.43}], "agreement": {"margin": 0.05, "HISS against HSE06": {"on_each_member's_sign": {"agree": 5, "disagree": 0}, "on_each_pair's_order": {"agree": 8, "disagree": 0, "too_close_to_tell": 2}, "mean_difference": 0.214, "mean_absolute_difference_as_percent_of_the_mean_size": 10.0, "mean_absolute_difference_in_changes_between_members_as_percent_of_their_mean_size": 81.8}, "TASK against HSE06": {"on_each_member's_sign": {"agree": 5, "disagree": 0}, "on_each_pair's_order": {"agree": 8, "disagree": 0, "too_close_to_tell": 2}, "mean_difference": -0.556, "mean_absolute_difference_as_percent_of_the_mean_size": 25.9, "mean_absolute_difference_in_changes_between_members_as_percent_of_their_mean_size": 133.0}, "r²SCAN against HSE06": {"on_each_member's_sign": {"agree": 5, "disagree": 0}, "on_each_pair's_order": {"agree": 8, "disagree": 0, "too_close_to_tell": 2}, "mean_difference": -0.586, "mean_absolute_difference_as_percent_of_the_mean_size": 27.3, "mean_absolute_difference_in_changes_between_members_as_percent_of_their_mean_size": 51.1}}}, {"quantity": "the level 0/−1, in eV over the valence edge of 4H-SiC", "methods_and_checks": ["Plane-wave PAW DFT, with waves that fade out about a cutoff of 510 eV and end at 561, the one k-point (¼, ¼, ¼) and 0.01 eV of Gaussian smearing. The meta-GGA r²SCAN and the screened hybrid HSE06 each relaxed all the atoms, at a fixed lattice. Each cell is a periodic stack of 200 to 350 atoms or so, and a charge's images are corrected for in a model of layered dielectrics. Each charge has the lowest form that a search found near that site with the charge kept at the defect. Where a level lies outside the stack's gap, one of its charges is only metastable, and may lie several eV over a form that gives its carrier to the bands. A layer's band edges are calculated apart, in the same functional on a k-mesh, and lined up by the potential at its inner atoms. They are the bulk material's, and lack a thin layer's confinement, though a monolayer's are those of the lone sheet. A crystal's have r²SCAN's shift from spin–orbit coupling, which nothing else has, and a glass's lie in the tails of its bands. Against 10 measured levels of dangling bonds at Si and SiC under SiO₂, HSE06 was 0.58 eV off on average (28% of the gap). That failed our check, as it did no better between like cases than predicting no change. On Si its +1/0 levels were on average 0.31 eV too low (28%), and its 0/−1 levels 0.13 eV too high (12%). On SiC those of a C adatom over a second-layer C, which may not be the measured centre, were 2.01 eV too high (62%). On the hollow site, which was tried afterwards, its +1/0 level was 0.43 eV too low (13%), and its 0/−1 level 0.92 eV too high (28%). Against 46 measured levels of main-group defects in bulk crystals, placed in the middle of such stacks' channels, HSE06 gave a value for 43, and was 0.13 eV off on average (7% of the gap). That missed our marks, but beat predicting no change between like cases. Against 24 measured levels of transition metals placed likewise, HSE06 was 0.18 eV off on average (13% of the gap). That passed our check. Against 9 measured levels in insulators, which are less surely assigned, HSE06 gave a value for 7, and was 0.54 eV off on average (8% of the insulator's calculated gap), mostly too low. That missed our marks, but beat predicting no change between like cases. Against 36 measured valence offsets at insulators, HSE06 was 0.73 eV off on average (36% of their size), mostly too low. That missed our marks, but beat predicting no change between like cases. HSE06's isotropic hyperfine couplings were a median of 22% from 9 measured ones. That missed our marks, but beat predicting no change between like cases."], "members": [{"member": "0.7 Å into the 4H-SiC from interface 2, 4H-SiC(11-20) under SiO₂ (at Si13, which was bonded to three C and one O)", "note": "In HSE06 these two charges are never the lowest together. In HSE06's charge +2, +1, 0, −1 and −2 a neighbouring C has moved into the vacant site and left its own, which makes another defect. In HSE06 these atoms have left their sites in the clean stack, by up to 2.8 Å: in charge +2 and +1, O214; in charge 0, −1 and −2, Si15. The energies and levels of such a charge include that rearrangement. In HSE06's charge 0, −1 and −2 the defect's rebonding has left C16 short of a bond, about 5 Å away and 0.5 Å into the 4H-SiC from interface 2, 4H-SiC(11-20) under SiO₂. In charge 0 and −1 an unpaired electron is centred there. In HSE06's charge 0, −1 and −2 the defect's rebonding has left C32 short of a bond, about 4 Å away and 2.4 Å into the 4H-SiC from interface 2, 4H-SiC(11-20) under SiO₂. In charge 0 an unpaired electron is centred there. A carrier on such an atom counts as staying at the defect, but the place given and the model of the images don't follow it there. A cell of twice the area moves HSE06's energy of charge +2 by -0.15 eV, so the values aren't converged to better than that.", "HSE06": 1.68, "HISS": 2.14, "TASK": 1.23, "r²SCAN": 1.28}, {"member": "2.2 Å into the 4H-SiC from interface 2, 4H-SiC(11-20) under SiO₂ (at Si31, which was bonded to four C)", "note": "In HSE06 these two charges are never the lowest together. In HSE06's charge +2, +1, 0, −1 and −2 a neighbouring C has moved into the vacant site and left its own, which makes another defect. In HSE06 these atoms have left their sites in the clean stack, by up to 3.0 Å: in charge +2, +1 and 0, O199; in charge −1 and −2, C12 and O199. The energies and levels of such a charge include that rearrangement. In charge 0 the atoms ended in different forms in HSE06 and r²SCAN, so part of their difference is one of structure.", "HSE06": 2.1, "HISS": 2.37, "TASK": 2.11, "r²SCAN": 1.65}, {"member": "3.8 Å into the 4H-SiC from interface 2, 4H-SiC(11-20) under SiO₂ (at Si45, which was bonded to four C)", "note": "In HSE06's charge +2, +1 and 0 a neighbouring C has moved into the vacant site and left its own, which makes another defect. So a level between such a charge and another joins two different defects.", "HSE06": 2.07, "HISS": 2.0, "TASK": 0.91, "r²SCAN": 1.2}, {"member": "5.3 Å into the 4H-SiC from interface 2, 4H-SiC(11-20) under SiO₂ (at Si59, which was bonded to four C)", "note": "In HSE06's charge +2, +1 and 0 a neighbouring C has moved into the vacant site and left its own, which makes another defect. So a level between such a charge and another joins two different defects.", "HSE06": 2.04, "HISS": 1.92, "TASK": 1.0, "r²SCAN": 1.2}, {"member": "6.8 Å into the 4H-SiC from interface 2, 4H-SiC(11-20) under SiO₂ (at Si77, which was bonded to four C)", "note": "In HSE06's charge +2, +1 and 0 a neighbouring C has moved into the vacant site and left its own, which makes another defect. So a level between such a charge and another joins two different defects.", "HSE06": 2.1, "HISS": 2.02, "TASK": 0.94, "r²SCAN": 1.23}], "agreement": {"margin": 0.05, "HISS against HSE06": {"on_each_member's_sign": {"agree": 5, "disagree": 0}, "on_each_pair's_order": {"agree": 3, "disagree": 3, "too_close_to_tell": 4}, "mean_difference": 0.092, "mean_absolute_difference_as_percent_of_the_mean_size": 10.0, "mean_absolute_difference_in_changes_between_members_as_percent_of_their_mean_size": 167.8}, "TASK against HSE06": {"on_each_member's_sign": {"agree": 5, "disagree": 0}, "on_each_pair's_order": {"agree": 2, "disagree": 4, "too_close_to_tell": 4}, "mean_difference": -0.76, "mean_absolute_difference_as_percent_of_the_mean_size": 38.2, "mean_absolute_difference_in_changes_between_members_as_percent_of_their_mean_size": 338.9}, "r²SCAN against HSE06": {"on_each_member's_sign": {"agree": 5, "disagree": 0}, "on_each_pair's_order": {"agree": 2, "disagree": 2, "too_close_to_tell": 6}, "mean_difference": -0.686, "mean_absolute_difference_as_percent_of_the_mean_size": 34.3, "mean_absolute_difference_in_changes_between_members_as_percent_of_their_mean_size": 151.1}}}, {"quantity": "the level −1/−2, in eV over the valence edge of 4H-SiC", "methods_and_checks": ["Plane-wave PAW DFT, with waves that fade out about a cutoff of 510 eV and end at 561, the one k-point (¼, ¼, ¼) and 0.01 eV of Gaussian smearing. The meta-GGA r²SCAN and the screened hybrid HSE06 each relaxed all the atoms, at a fixed lattice. Each cell is a periodic stack of 200 to 350 atoms or so, and a charge's images are corrected for in a model of layered dielectrics. Each charge has the lowest form that a search found near that site with the charge kept at the defect. Where a level lies outside the stack's gap, one of its charges is only metastable, and may lie several eV over a form that gives its carrier to the bands. A layer's band edges are calculated apart, in the same functional on a k-mesh, and lined up by the potential at its inner atoms. They are the bulk material's, and lack a thin layer's confinement, though a monolayer's are those of the lone sheet. A crystal's have r²SCAN's shift from spin–orbit coupling, which nothing else has, and a glass's lie in the tails of its bands. Against 10 measured levels of dangling bonds at Si and SiC under SiO₂, HSE06 was 0.58 eV off on average (28% of the gap). That failed our check, as it did no better between like cases than predicting no change. On Si its +1/0 levels were on average 0.31 eV too low (28%), and its 0/−1 levels 0.13 eV too high (12%). On SiC those of a C adatom over a second-layer C, which may not be the measured centre, were 2.01 eV too high (62%). On the hollow site, which was tried afterwards, its +1/0 level was 0.43 eV too low (13%), and its 0/−1 level 0.92 eV too high (28%). Against 46 measured levels of main-group defects in bulk crystals, placed in the middle of such stacks' channels, HSE06 gave a value for 43, and was 0.13 eV off on average (7% of the gap). That missed our marks, but beat predicting no change between like cases. Against 24 measured levels of transition metals placed likewise, HSE06 was 0.18 eV off on average (13% of the gap). That passed our check. Against 9 measured levels in insulators, which are less surely assigned, HSE06 gave a value for 7, and was 0.54 eV off on average (8% of the insulator's calculated gap), mostly too low. That missed our marks, but beat predicting no change between like cases. Against 36 measured valence offsets at insulators, HSE06 was 0.73 eV off on average (36% of their size), mostly too low. That missed our marks, but beat predicting no change between like cases. HSE06's isotropic hyperfine couplings were a median of 22% from 9 measured ones. That missed our marks, but beat predicting no change between like cases."], "members": [{"member": "0.7 Å into the 4H-SiC from interface 2, 4H-SiC(11-20) under SiO₂ (at Si13, which was bonded to three C and one O)", "note": "In HSE06's charge +2, +1, 0, −1 and −2 a neighbouring C has moved into the vacant site and left its own, which makes another defect. In HSE06 these atoms have left their sites in the clean stack, by up to 2.8 Å: in charge +2 and +1, O214; in charge 0, −1 and −2, Si15. The energies and levels of such a charge include that rearrangement. In HSE06's charge 0, −1 and −2 the defect's rebonding has left C16 short of a bond, about 5 Å away and 0.5 Å into the 4H-SiC from interface 2, 4H-SiC(11-20) under SiO₂. In charge 0 and −1 an unpaired electron is centred there. In HSE06's charge 0, −1 and −2 the defect's rebonding has left C32 short of a bond, about 4 Å away and 2.4 Å into the 4H-SiC from interface 2, 4H-SiC(11-20) under SiO₂. In charge 0 an unpaired electron is centred there. A carrier on such an atom counts as staying at the defect, but the place given and the model of the images don't follow it there. A cell of twice the area moves HSE06's energy of charge +2 by -0.15 eV, so the values aren't converged to better than that.", "HSE06": 2.66, "HISS": 3.13, "TASK": 2.26, "r²SCAN": 2.28}, {"member": "2.2 Å into the 4H-SiC from interface 2, 4H-SiC(11-20) under SiO₂ (at Si31, which was bonded to four C)", "note": "In HSE06's charge +2, +1, 0, −1 and −2 a neighbouring C has moved into the vacant site and left its own, which makes another defect. In HSE06 these atoms have left their sites in the clean stack, by up to 3.0 Å: in charge +2, +1 and 0, O199; in charge −1 and −2, C12 and O199. The energies and levels of such a charge include that rearrangement. In charge 0 the atoms ended in different forms in HSE06 and r²SCAN, so part of their difference is one of structure.", "HSE06": 3.2, "HISS": 3.71, "TASK": 2.88, "r²SCAN": 2.83}, {"member": "3.8 Å into the 4H-SiC from interface 2, 4H-SiC(11-20) under SiO₂ (at Si45, which was bonded to four C)", "note": "In HSE06's charge +2, +1 and 0 a neighbouring C has moved into the vacant site and left its own, which makes another defect. So a level between such a charge and another joins two different defects.", "HSE06": 2.3, "HISS": 2.73, "TASK": 1.87, "r²SCAN": 1.91}, {"member": "5.3 Å into the 4H-SiC from interface 2, 4H-SiC(11-20) under SiO₂ (at Si59, which was bonded to four C)", "note": "In HSE06's charge +2, +1 and 0 a neighbouring C has moved into the vacant site and left its own, which makes another defect. So a level between such a charge and another joins two different defects.", "HSE06": 2.39, "HISS": 2.83, "TASK": 1.93, "r²SCAN": 1.99}, {"member": "6.8 Å into the 4H-SiC from interface 2, 4H-SiC(11-20) under SiO₂ (at Si77, which was bonded to four C)", "note": "In HSE06's charge +2, +1 and 0 a neighbouring C has moved into the vacant site and left its own, which makes another defect. So a level between such a charge and another joins two different defects.", "HSE06": 2.43, "HISS": 2.86, "TASK": 2.0, "r²SCAN": 2.08}], "agreement": {"margin": 0.05, "HISS against HSE06": {"on_each_member's_sign": {"agree": 5, "disagree": 0}, "on_each_pair's_order": {"agree": 9, "disagree": 0, "too_close_to_tell": 1}, "mean_difference": 0.456, "mean_absolute_difference_as_percent_of_the_mean_size": 17.6, "mean_absolute_difference_in_changes_between_members_as_percent_of_their_mean_size": 9.7}, "TASK against HSE06": {"on_each_member's_sign": {"agree": 5, "disagree": 0}, "on_each_pair's_order": {"agree": 9, "disagree": 0, "too_close_to_tell": 1}, "mean_difference": -0.408, "mean_absolute_difference_as_percent_of_the_mean_size": 15.7, "mean_absolute_difference_in_changes_between_members_as_percent_of_their_mean_size": 15.0}, "r²SCAN against HSE06": {"on_each_member's_sign": {"agree": 5, "disagree": 0}, "on_each_pair's_order": {"agree": 9, "disagree": 0, "too_close_to_tell": 1}, "mean_difference": -0.378, "mean_absolute_difference_as_percent_of_the_mean_size": 14.6, "mean_absolute_difference_in_changes_between_members_as_percent_of_their_mean_size": 5.8}}}, {"quantity": "the formation energy of charge +2, in eV, with atoms exchanged with their elements and the Fermi level at the valence edge of 4H-SiC", "methods_and_checks": ["Plane-wave PAW DFT, with waves that fade out about a cutoff of 510 eV and end at 561, the one k-point (¼, ¼, ¼) and 0.01 eV of Gaussian smearing. The meta-GGA r²SCAN and the screened hybrid HSE06 each relaxed all the atoms, at a fixed lattice. Each cell is a periodic stack of 200 to 350 atoms or so, and a charge's images are corrected for in a model of layered dielectrics. Each charge has the lowest form that a search found near that site with the charge kept at the defect. Where a level lies outside the stack's gap, one of its charges is only metastable, and may lie several eV over a form that gives its carrier to the bands. A layer's band edges are calculated apart, in the same functional on a k-mesh, and lined up by the potential at its inner atoms. They are the bulk material's, and lack a thin layer's confinement, though a monolayer's are those of the lone sheet. A crystal's have r²SCAN's shift from spin–orbit coupling, which nothing else has, and a glass's lie in the tails of its bands. Against 10 measured levels of dangling bonds at Si and SiC under SiO₂, HSE06 was 0.58 eV off on average (28% of the gap). That failed our check, as it did no better between like cases than predicting no change. On Si its +1/0 levels were on average 0.31 eV too low (28%), and its 0/−1 levels 0.13 eV too high (12%). On SiC those of a C adatom over a second-layer C, which may not be the measured centre, were 2.01 eV too high (62%). On the hollow site, which was tried afterwards, its +1/0 level was 0.43 eV too low (13%), and its 0/−1 level 0.92 eV too high (28%). Against 46 measured levels of main-group defects in bulk crystals, placed in the middle of such stacks' channels, HSE06 gave a value for 43, and was 0.13 eV off on average (7% of the gap). That missed our marks, but beat predicting no change between like cases. Against 24 measured levels of transition metals placed likewise, HSE06 was 0.18 eV off on average (13% of the gap). That passed our check. Against 9 measured levels in insulators, which are less surely assigned, HSE06 gave a value for 7, and was 0.54 eV off on average (8% of the insulator's calculated gap), mostly too low. That missed our marks, but beat predicting no change between like cases. Against 36 measured valence offsets at insulators, HSE06 was 0.73 eV off on average (36% of their size), mostly too low. That missed our marks, but beat predicting no change between like cases. HSE06's isotropic hyperfine couplings were a median of 22% from 9 measured ones. That missed our marks, but beat predicting no change between like cases."], "members": [{"member": "0.7 Å into the 4H-SiC from interface 2, 4H-SiC(11-20) under SiO₂ (at Si13, which was bonded to three C and one O)", "note": "In HSE06's charge +2, +1, 0, −1 and −2 a neighbouring C has moved into the vacant site and left its own, which makes another defect. In HSE06 these atoms have left their sites in the clean stack, by up to 2.8 Å: in charge +2 and +1, O214; in charge 0, −1 and −2, Si15. The energies and levels of such a charge include that rearrangement. In HSE06's charge 0, −1 and −2 the defect's rebonding has left C16 short of a bond, about 5 Å away and 0.5 Å into the 4H-SiC from interface 2, 4H-SiC(11-20) under SiO₂. In charge 0 and −1 an unpaired electron is centred there. In HSE06's charge 0, −1 and −2 the defect's rebonding has left C32 short of a bond, about 4 Å away and 2.4 Å into the 4H-SiC from interface 2, 4H-SiC(11-20) under SiO₂. In charge 0 an unpaired electron is centred there. A carrier on such an atom counts as staying at the defect, but the place given and the model of the images don't follow it there. A cell of twice the area moves HSE06's energy of charge +2 by -0.15 eV, so the values aren't converged to better than that.", "HSE06": 0.38, "HISS": 0.16, "r²SCAN": 1.26}, {"member": "2.2 Å into the 4H-SiC from interface 2, 4H-SiC(11-20) under SiO₂ (at Si31, which was bonded to four C)", "note": "In HSE06's charge +2, +1, 0, −1 and −2 a neighbouring C has moved into the vacant site and left its own, which makes another defect. In HSE06 these atoms have left their sites in the clean stack, by up to 3.0 Å: in charge +2, +1 and 0, O199; in charge −1 and −2, C12 and O199. The energies and levels of such a charge include that rearrangement. In charge 0 the atoms ended in different forms in HSE06 and r²SCAN, so part of their difference is one of structure.", "HSE06": 0.84, "HISS": 0.79, "r²SCAN": 1.53}, {"member": "3.8 Å into the 4H-SiC from interface 2, 4H-SiC(11-20) under SiO₂ (at Si45, which was bonded to four C)", "note": "In HSE06's charge +2, +1 and 0 a neighbouring C has moved into the vacant site and left its own, which makes another defect. So a level between such a charge and another joins two different defects.", "HSE06": 4.11, "HISS": 4.23, "r²SCAN": 4.83}, {"member": "5.3 Å into the 4H-SiC from interface 2, 4H-SiC(11-20) under SiO₂ (at Si59, which was bonded to four C)", "note": "In HSE06's charge +2, +1 and 0 a neighbouring C has moved into the vacant site and left its own, which makes another defect. So a level between such a charge and another joins two different defects.", "HSE06": 4.14, "HISS": 4.26, "r²SCAN": 4.83}, {"member": "6.8 Å into the 4H-SiC from interface 2, 4H-SiC(11-20) under SiO₂ (at Si77, which was bonded to four C)", "note": "In HSE06's charge +2, +1 and 0 a neighbouring C has moved into the vacant site and left its own, which makes another defect. So a level between such a charge and another joins two different defects.", "HSE06": 4.03, "HISS": 4.15, "r²SCAN": 4.75}], "agreement": {"margin": 0.05, "all methods": {"on_each_member's_sign": {"agree": 5, "disagree": 0}, "on_each_pair's_order": {"agree": 9, "disagree": 0, "too_close_to_tell": 1}}, "HISS against HSE06": {"on_each_member's_sign": {"agree": 5, "disagree": 0}, "on_each_pair's_order": {"agree": 9, "disagree": 0, "too_close_to_tell": 1}, "mean_difference": 0.018, "mean_absolute_difference_as_percent_of_the_mean_size": 4.7, "mean_absolute_difference_in_changes_between_members_as_percent_of_their_mean_size": 7.9}, "r²SCAN against HSE06": {"on_each_member's_sign": {"agree": 5, "disagree": 0}, "on_each_pair's_order": {"agree": 9, "disagree": 0, "too_close_to_tell": 1}, "mean_difference": 0.74, "mean_absolute_difference_as_percent_of_the_mean_size": 27.4, "mean_absolute_difference_in_changes_between_members_as_percent_of_their_mean_size": 3.8}}}, {"quantity": "the formation energy of charge +1, in eV, with atoms exchanged with their elements and the Fermi level at the valence edge of 4H-SiC", "methods_and_checks": ["Plane-wave PAW DFT, with waves that fade out about a cutoff of 510 eV and end at 561, the one k-point (¼, ¼, ¼) and 0.01 eV of Gaussian smearing. The meta-GGA r²SCAN and the screened hybrid HSE06 each relaxed all the atoms, at a fixed lattice. Each cell is a periodic stack of 200 to 350 atoms or so, and a charge's images are corrected for in a model of layered dielectrics. Each charge has the lowest form that a search found near that site with the charge kept at the defect. Where a level lies outside the stack's gap, one of its charges is only metastable, and may lie several eV over a form that gives its carrier to the bands. A layer's band edges are calculated apart, in the same functional on a k-mesh, and lined up by the potential at its inner atoms. They are the bulk material's, and lack a thin layer's confinement, though a monolayer's are those of the lone sheet. A crystal's have r²SCAN's shift from spin–orbit coupling, which nothing else has, and a glass's lie in the tails of its bands. Against 10 measured levels of dangling bonds at Si and SiC under SiO₂, HSE06 was 0.58 eV off on average (28% of the gap). That failed our check, as it did no better between like cases than predicting no change. On Si its +1/0 levels were on average 0.31 eV too low (28%), and its 0/−1 levels 0.13 eV too high (12%). On SiC those of a C adatom over a second-layer C, which may not be the measured centre, were 2.01 eV too high (62%). On the hollow site, which was tried afterwards, its +1/0 level was 0.43 eV too low (13%), and its 0/−1 level 0.92 eV too high (28%). Against 46 measured levels of main-group defects in bulk crystals, placed in the middle of such stacks' channels, HSE06 gave a value for 43, and was 0.13 eV off on average (7% of the gap). That missed our marks, but beat predicting no change between like cases. Against 24 measured levels of transition metals placed likewise, HSE06 was 0.18 eV off on average (13% of the gap). That passed our check. Against 9 measured levels in insulators, which are less surely assigned, HSE06 gave a value for 7, and was 0.54 eV off on average (8% of the insulator's calculated gap), mostly too low. That missed our marks, but beat predicting no change between like cases. Against 36 measured valence offsets at insulators, HSE06 was 0.73 eV off on average (36% of their size), mostly too low. That missed our marks, but beat predicting no change between like cases. HSE06's isotropic hyperfine couplings were a median of 22% from 9 measured ones. That missed our marks, but beat predicting no change between like cases."], "members": [{"member": "0.7 Å into the 4H-SiC from interface 2, 4H-SiC(11-20) under SiO₂ (at Si13, which was bonded to three C and one O)", "note": "In HSE06's charge +2, +1, 0, −1 and −2 a neighbouring C has moved into the vacant site and left its own, which makes another defect. In HSE06 these atoms have left their sites in the clean stack, by up to 2.8 Å: in charge +2 and +1, O214; in charge 0, −1 and −2, Si15. The energies and levels of such a charge include that rearrangement. In HSE06's charge 0, −1 and −2 the defect's rebonding has left C16 short of a bond, about 5 Å away and 0.5 Å into the 4H-SiC from interface 2, 4H-SiC(11-20) under SiO₂. In charge 0 and −1 an unpaired electron is centred there. In HSE06's charge 0, −1 and −2 the defect's rebonding has left C32 short of a bond, about 4 Å away and 2.4 Å into the 4H-SiC from interface 2, 4H-SiC(11-20) under SiO₂. In charge 0 an unpaired electron is centred there. A carrier on such an atom counts as staying at the defect, but the place given and the model of the images don't follow it there. A cell of twice the area moves HSE06's energy of charge +2 by -0.15 eV, so the values aren't converged to better than that.", "HSE06": 1.61, "HISS": 1.55, "r²SCAN": 2.06}, {"member": "2.2 Å into the 4H-SiC from interface 2, 4H-SiC(11-20) under SiO₂ (at Si31, which was bonded to four C)", "note": "In HSE06's charge +2, +1, 0, −1 and −2 a neighbouring C has moved into the vacant site and left its own, which makes another defect. In HSE06 these atoms have left their sites in the clean stack, by up to 3.0 Å: in charge +2, +1 and 0, O199; in charge −1 and −2, C12 and O199. The energies and levels of such a charge include that rearrangement. In charge 0 the atoms ended in different forms in HSE06 and r²SCAN, so part of their difference is one of structure.", "HSE06": 2.04, "HISS": 2.14, "r²SCAN": 2.35}, {"member": "3.8 Å into the 4H-SiC from interface 2, 4H-SiC(11-20) under SiO₂ (at Si45, which was bonded to four C)", "note": "In HSE06's charge +2, +1 and 0 a neighbouring C has moved into the vacant site and left its own, which makes another defect. So a level between such a charge and another joins two different defects.", "HSE06": 5.37, "HISS": 5.66, "r²SCAN": 5.71}, {"member": "5.3 Å into the 4H-SiC from interface 2, 4H-SiC(11-20) under SiO₂ (at Si59, which was bonded to four C)", "note": "In HSE06's charge +2, +1 and 0 a neighbouring C has moved into the vacant site and left its own, which makes another defect. So a level between such a charge and another joins two different defects.", "HSE06": 5.4, "HISS": 5.68, "r²SCAN": 5.72}, {"member": "6.8 Å into the 4H-SiC from interface 2, 4H-SiC(11-20) under SiO₂ (at Si77, which was bonded to four C)", "note": "In HSE06's charge +2, +1 and 0 a neighbouring C has moved into the vacant site and left its own, which makes another defect. So a level between such a charge and another joins two different defects.", "HSE06": 5.36, "HISS": 5.64, "r²SCAN": 5.69}], "agreement": {"margin": 0.05, "all methods": {"on_each_member's_sign": {"agree": 5, "disagree": 0}, "on_each_pair's_order": {"agree": 7, "disagree": 0, "too_close_to_tell": 3}}, "HISS against HSE06": {"on_each_member's_sign": {"agree": 5, "disagree": 0}, "on_each_pair's_order": {"agree": 7, "disagree": 0, "too_close_to_tell": 3}, "mean_difference": 0.178, "mean_absolute_difference_as_percent_of_the_mean_size": 5.1, "mean_absolute_difference_in_changes_between_members_as_percent_of_their_mean_size": 8.1}, "r²SCAN against HSE06": {"on_each_member's_sign": {"agree": 5, "disagree": 0}, "on_each_pair's_order": {"agree": 7, "disagree": 0, "too_close_to_tell": 3}, "mean_difference": 0.35, "mean_absolute_difference_as_percent_of_the_mean_size": 8.8, "mean_absolute_difference_in_changes_between_members_as_percent_of_their_mean_size": 2.7}}}, {"quantity": "the formation energy of charge 0, in eV, with atoms exchanged with their elements", "methods_and_checks": ["Plane-wave PAW DFT, with waves that fade out about a cutoff of 510 eV and end at 561, the one k-point (¼, ¼, ¼) and 0.01 eV of Gaussian smearing. The meta-GGA r²SCAN and the screened hybrid HSE06 each relaxed all the atoms, at a fixed lattice. Each cell is a periodic stack of 200 to 350 atoms or so, and a charge's images are corrected for in a model of layered dielectrics. Each charge has the lowest form that a search found near that site with the charge kept at the defect. Where a level lies outside the stack's gap, one of its charges is only metastable, and may lie several eV over a form that gives its carrier to the bands. A layer's band edges are calculated apart, in the same functional on a k-mesh, and lined up by the potential at its inner atoms. They are the bulk material's, and lack a thin layer's confinement, though a monolayer's are those of the lone sheet. A crystal's have r²SCAN's shift from spin–orbit coupling, which nothing else has, and a glass's lie in the tails of its bands. Against 10 measured levels of dangling bonds at Si and SiC under SiO₂, HSE06 was 0.58 eV off on average (28% of the gap). That failed our check, as it did no better between like cases than predicting no change. On Si its +1/0 levels were on average 0.31 eV too low (28%), and its 0/−1 levels 0.13 eV too high (12%). On SiC those of a C adatom over a second-layer C, which may not be the measured centre, were 2.01 eV too high (62%). On the hollow site, which was tried afterwards, its +1/0 level was 0.43 eV too low (13%), and its 0/−1 level 0.92 eV too high (28%). Against 46 measured levels of main-group defects in bulk crystals, placed in the middle of such stacks' channels, HSE06 gave a value for 43, and was 0.13 eV off on average (7% of the gap). That missed our marks, but beat predicting no change between like cases. Against 24 measured levels of transition metals placed likewise, HSE06 was 0.18 eV off on average (13% of the gap). That passed our check. Against 9 measured levels in insulators, which are less surely assigned, HSE06 gave a value for 7, and was 0.54 eV off on average (8% of the insulator's calculated gap), mostly too low. That missed our marks, but beat predicting no change between like cases. Against 36 measured valence offsets at insulators, HSE06 was 0.73 eV off on average (36% of their size), mostly too low. That missed our marks, but beat predicting no change between like cases. HSE06's isotropic hyperfine couplings were a median of 22% from 9 measured ones. That missed our marks, but beat predicting no change between like cases."], "members": [{"member": "0.7 Å into the 4H-SiC from interface 2, 4H-SiC(11-20) under SiO₂ (at Si13, which was bonded to three C and one O)", "note": "In HSE06's charge +2, +1, 0, −1 and −2 a neighbouring C has moved into the vacant site and left its own, which makes another defect. In HSE06 these atoms have left their sites in the clean stack, by up to 2.8 Å: in charge +2 and +1, O214; in charge 0, −1 and −2, Si15. The energies and levels of such a charge include that rearrangement. In HSE06's charge 0, −1 and −2 the defect's rebonding has left C16 short of a bond, about 5 Å away and 0.5 Å into the 4H-SiC from interface 2, 4H-SiC(11-20) under SiO₂. In charge 0 and −1 an unpaired electron is centred there. In HSE06's charge 0, −1 and −2 the defect's rebonding has left C32 short of a bond, about 4 Å away and 2.4 Å into the 4H-SiC from interface 2, 4H-SiC(11-20) under SiO₂. In charge 0 an unpaired electron is centred there. A carrier on such an atom counts as staying at the defect, but the place given and the model of the images don't follow it there. A cell of twice the area moves HSE06's energy of charge +2 by -0.15 eV, so the values aren't converged to better than that.", "HSE06": 4.55, "HISS": 4.71, "r²SCAN": 4.27}, {"member": "2.2 Å into the 4H-SiC from interface 2, 4H-SiC(11-20) under SiO₂ (at Si31, which was bonded to four C)", "note": "In HSE06's charge +2, +1, 0, −1 and −2 a neighbouring C has moved into the vacant site and left its own, which makes another defect. In HSE06 these atoms have left their sites in the clean stack, by up to 3.0 Å: in charge +2, +1 and 0, O199; in charge −1 and −2, C12 and O199. The energies and levels of such a charge include that rearrangement. In charge 0 the atoms ended in different forms in HSE06 and r²SCAN, so part of their difference is one of structure.", "HSE06": 4.56, "HISS": 5.11, "r²SCAN": 4.4}, {"member": "3.8 Å into the 4H-SiC from interface 2, 4H-SiC(11-20) under SiO₂ (at Si45, which was bonded to four C)", "note": "In HSE06's charge +2, +1 and 0 a neighbouring C has moved into the vacant site and left its own, which makes another defect. So a level between such a charge and another joins two different defects.", "HSE06": 7.41, "HISS": 8.01, "r²SCAN": 7.35}, {"member": "5.3 Å into the 4H-SiC from interface 2, 4H-SiC(11-20) under SiO₂ (at Si59, which was bonded to four C)", "note": "In HSE06's charge +2, +1 and 0 a neighbouring C has moved into the vacant site and left its own, which makes another defect. So a level between such a charge and another joins two different defects.", "HSE06": 7.33, "HISS": 7.97, "r²SCAN": 7.23}, {"member": "6.8 Å into the 4H-SiC from interface 2, 4H-SiC(11-20) under SiO₂ (at Si77, which was bonded to four C)", "note": "In HSE06's charge +2, +1 and 0 a neighbouring C has moved into the vacant site and left its own, which makes another defect. So a level between such a charge and another joins two different defects.", "HSE06": 7.38, "HISS": 7.98, "r²SCAN": 7.32}], "agreement": {"margin": 0.05, "all methods": {"on_each_member's_sign": {"agree": 5, "disagree": 0}, "on_each_pair's_order": {"agree": 6, "disagree": 0, "too_close_to_tell": 4}}, "HISS against HSE06": {"on_each_member's_sign": {"agree": 5, "disagree": 0}, "on_each_pair's_order": {"agree": 6, "disagree": 0, "too_close_to_tell": 4}, "mean_difference": 0.51, "mean_absolute_difference_as_percent_of_the_mean_size": 8.2, "mean_absolute_difference_in_changes_between_members_as_percent_of_their_mean_size": 11.8}, "r²SCAN against HSE06": {"on_each_member's_sign": {"agree": 5, "disagree": 0}, "on_each_pair's_order": {"agree": 7, "disagree": 0, "too_close_to_tell": 3}, "mean_difference": -0.132, "mean_absolute_difference_as_percent_of_the_mean_size": 2.1, "mean_absolute_difference_in_changes_between_members_as_percent_of_their_mean_size": 6.3}}}, {"quantity": "the formation energy of charge −1, in eV, with atoms exchanged with their elements and the Fermi level at the valence edge of 4H-SiC", "methods_and_checks": ["Plane-wave PAW DFT, with waves that fade out about a cutoff of 510 eV and end at 561, the one k-point (¼, ¼, ¼) and 0.01 eV of Gaussian smearing. The meta-GGA r²SCAN and the screened hybrid HSE06 each relaxed all the atoms, at a fixed lattice. Each cell is a periodic stack of 200 to 350 atoms or so, and a charge's images are corrected for in a model of layered dielectrics. Each charge has the lowest form that a search found near that site with the charge kept at the defect. Where a level lies outside the stack's gap, one of its charges is only metastable, and may lie several eV over a form that gives its carrier to the bands. A layer's band edges are calculated apart, in the same functional on a k-mesh, and lined up by the potential at its inner atoms. They are the bulk material's, and lack a thin layer's confinement, though a monolayer's are those of the lone sheet. A crystal's have r²SCAN's shift from spin–orbit coupling, which nothing else has, and a glass's lie in the tails of its bands. Against 10 measured levels of dangling bonds at Si and SiC under SiO₂, HSE06 was 0.58 eV off on average (28% of the gap). That failed our check, as it did no better between like cases than predicting no change. On Si its +1/0 levels were on average 0.31 eV too low (28%), and its 0/−1 levels 0.13 eV too high (12%). On SiC those of a C adatom over a second-layer C, which may not be the measured centre, were 2.01 eV too high (62%). On the hollow site, which was tried afterwards, its +1/0 level was 0.43 eV too low (13%), and its 0/−1 level 0.92 eV too high (28%). Against 46 measured levels of main-group defects in bulk crystals, placed in the middle of such stacks' channels, HSE06 gave a value for 43, and was 0.13 eV off on average (7% of the gap). That missed our marks, but beat predicting no change between like cases. Against 24 measured levels of transition metals placed likewise, HSE06 was 0.18 eV off on average (13% of the gap). That passed our check. Against 9 measured levels in insulators, which are less surely assigned, HSE06 gave a value for 7, and was 0.54 eV off on average (8% of the insulator's calculated gap), mostly too low. That missed our marks, but beat predicting no change between like cases. Against 36 measured valence offsets at insulators, HSE06 was 0.73 eV off on average (36% of their size), mostly too low. That missed our marks, but beat predicting no change between like cases. HSE06's isotropic hyperfine couplings were a median of 22% from 9 measured ones. That missed our marks, but beat predicting no change between like cases."], "members": [{"member": "0.7 Å into the 4H-SiC from interface 2, 4H-SiC(11-20) under SiO₂ (at Si13, which was bonded to three C and one O)", "note": "In HSE06's charge +2, +1, 0, −1 and −2 a neighbouring C has moved into the vacant site and left its own, which makes another defect. In HSE06 these atoms have left their sites in the clean stack, by up to 2.8 Å: in charge +2 and +1, O214; in charge 0, −1 and −2, Si15. The energies and levels of such a charge include that rearrangement. In HSE06's charge 0, −1 and −2 the defect's rebonding has left C16 short of a bond, about 5 Å away and 0.5 Å into the 4H-SiC from interface 2, 4H-SiC(11-20) under SiO₂. In charge 0 and −1 an unpaired electron is centred there. In HSE06's charge 0, −1 and −2 the defect's rebonding has left C32 short of a bond, about 4 Å away and 2.4 Å into the 4H-SiC from interface 2, 4H-SiC(11-20) under SiO₂. In charge 0 an unpaired electron is centred there. A carrier on such an atom counts as staying at the defect, but the place given and the model of the images don't follow it there. A cell of twice the area moves HSE06's energy of charge +2 by -0.15 eV, so the values aren't converged to better than that.", "HSE06": 6.23, "HISS": 6.85, "r²SCAN": 5.55}, {"member": "2.2 Å into the 4H-SiC from interface 2, 4H-SiC(11-20) under SiO₂ (at Si31, which was bonded to four C)", "note": "In HSE06's charge +2, +1, 0, −1 and −2 a neighbouring C has moved into the vacant site and left its own, which makes another defect. In HSE06 these atoms have left their sites in the clean stack, by up to 3.0 Å: in charge +2, +1 and 0, O199; in charge −1 and −2, C12 and O199. The energies and levels of such a charge include that rearrangement. In charge 0 the atoms ended in different forms in HSE06 and r²SCAN, so part of their difference is one of structure.", "HSE06": 6.65, "HISS": 7.48, "r²SCAN": 6.05}, {"member": "3.8 Å into the 4H-SiC from interface 2, 4H-SiC(11-20) under SiO₂ (at Si45, which was bonded to four C)", "note": "In HSE06's charge +2, +1 and 0 a neighbouring C has moved into the vacant site and left its own, which makes another defect. So a level between such a charge and another joins two different defects.", "HSE06": 9.49, "HISS": 10.01, "r²SCAN": 8.55}, {"member": "5.3 Å into the 4H-SiC from interface 2, 4H-SiC(11-20) under SiO₂ (at Si59, which was bonded to four C)", "note": "In HSE06's charge +2, +1 and 0 a neighbouring C has moved into the vacant site and left its own, which makes another defect. So a level between such a charge and another joins two different defects.", "HSE06": 9.37, "HISS": 9.9, "r²SCAN": 8.43}, {"member": "6.8 Å into the 4H-SiC from interface 2, 4H-SiC(11-20) under SiO₂ (at Si77, which was bonded to four C)", "note": "In HSE06's charge +2, +1 and 0 a neighbouring C has moved into the vacant site and left its own, which makes another defect. So a level between such a charge and another joins two different defects.", "HSE06": 9.48, "HISS": 10.01, "r²SCAN": 8.55}], "agreement": {"margin": 0.05, "all methods": {"on_each_member's_sign": {"agree": 5, "disagree": 0}, "on_each_pair's_order": {"agree": 9, "disagree": 0, "too_close_to_tell": 1}}, "HISS against HSE06": {"on_each_member's_sign": {"agree": 5, "disagree": 0}, "on_each_pair's_order": {"agree": 9, "disagree": 0, "too_close_to_tell": 1}, "mean_difference": 0.606, "mean_absolute_difference_as_percent_of_the_mean_size": 7.4, "mean_absolute_difference_in_changes_between_members_as_percent_of_their_mean_size": 7.6}, "r²SCAN against HSE06": {"on_each_member's_sign": {"agree": 5, "disagree": 0}, "on_each_pair's_order": {"agree": 9, "disagree": 0, "too_close_to_tell": 1}, "mean_difference": -0.818, "mean_absolute_difference_as_percent_of_the_mean_size": 9.9, "mean_absolute_difference_in_changes_between_members_as_percent_of_their_mean_size": 10.1}}}, {"quantity": "the formation energy of charge −2, in eV, with atoms exchanged with their elements and the Fermi level at the valence edge of 4H-SiC", "methods_and_checks": ["Plane-wave PAW DFT, with waves that fade out about a cutoff of 510 eV and end at 561, the one k-point (¼, ¼, ¼) and 0.01 eV of Gaussian smearing. The meta-GGA r²SCAN and the screened hybrid HSE06 each relaxed all the atoms, at a fixed lattice. Each cell is a periodic stack of 200 to 350 atoms or so, and a charge's images are corrected for in a model of layered dielectrics. Each charge has the lowest form that a search found near that site with the charge kept at the defect. Where a level lies outside the stack's gap, one of its charges is only metastable, and may lie several eV over a form that gives its carrier to the bands. A layer's band edges are calculated apart, in the same functional on a k-mesh, and lined up by the potential at its inner atoms. They are the bulk material's, and lack a thin layer's confinement, though a monolayer's are those of the lone sheet. A crystal's have r²SCAN's shift from spin–orbit coupling, which nothing else has, and a glass's lie in the tails of its bands. Against 10 measured levels of dangling bonds at Si and SiC under SiO₂, HSE06 was 0.58 eV off on average (28% of the gap). That failed our check, as it did no better between like cases than predicting no change. On Si its +1/0 levels were on average 0.31 eV too low (28%), and its 0/−1 levels 0.13 eV too high (12%). On SiC those of a C adatom over a second-layer C, which may not be the measured centre, were 2.01 eV too high (62%). On the hollow site, which was tried afterwards, its +1/0 level was 0.43 eV too low (13%), and its 0/−1 level 0.92 eV too high (28%). Against 46 measured levels of main-group defects in bulk crystals, placed in the middle of such stacks' channels, HSE06 gave a value for 43, and was 0.13 eV off on average (7% of the gap). That missed our marks, but beat predicting no change between like cases. Against 24 measured levels of transition metals placed likewise, HSE06 was 0.18 eV off on average (13% of the gap). That passed our check. Against 9 measured levels in insulators, which are less surely assigned, HSE06 gave a value for 7, and was 0.54 eV off on average (8% of the insulator's calculated gap), mostly too low. That missed our marks, but beat predicting no change between like cases. Against 36 measured valence offsets at insulators, HSE06 was 0.73 eV off on average (36% of their size), mostly too low. That missed our marks, but beat predicting no change between like cases. HSE06's isotropic hyperfine couplings were a median of 22% from 9 measured ones. That missed our marks, but beat predicting no change between like cases."], "members": [{"member": "0.7 Å into the 4H-SiC from interface 2, 4H-SiC(11-20) under SiO₂ (at Si13, which was bonded to three C and one O)", "note": "In HSE06's charge +2, +1, 0, −1 and −2 a neighbouring C has moved into the vacant site and left its own, which makes another defect. In HSE06 these atoms have left their sites in the clean stack, by up to 2.8 Å: in charge +2 and +1, O214; in charge 0, −1 and −2, Si15. The energies and levels of such a charge include that rearrangement. In HSE06's charge 0, −1 and −2 the defect's rebonding has left C16 short of a bond, about 5 Å away and 0.5 Å into the 4H-SiC from interface 2, 4H-SiC(11-20) under SiO₂. In charge 0 and −1 an unpaired electron is centred there. In HSE06's charge 0, −1 and −2 the defect's rebonding has left C32 short of a bond, about 4 Å away and 2.4 Å into the 4H-SiC from interface 2, 4H-SiC(11-20) under SiO₂. In charge 0 an unpaired electron is centred there. A carrier on such an atom counts as staying at the defect, but the place given and the model of the images don't follow it there. A cell of twice the area moves HSE06's energy of charge +2 by -0.15 eV, so the values aren't converged to better than that.", "HSE06": 8.89, "HISS": 9.97, "r²SCAN": 7.83}, {"member": "2.2 Å into the 4H-SiC from interface 2, 4H-SiC(11-20) under SiO₂ (at Si31, which was bonded to four C)", "note": "In HSE06's charge +2, +1, 0, −1 and −2 a neighbouring C has moved into the vacant site and left its own, which makes another defect. In HSE06 these atoms have left their sites in the clean stack, by up to 3.0 Å: in charge +2, +1 and 0, O199; in charge −1 and −2, C12 and O199. The energies and levels of such a charge include that rearrangement. In charge 0 the atoms ended in different forms in HSE06 and r²SCAN, so part of their difference is one of structure.", "HSE06": 9.85, "HISS": 11.19, "r²SCAN": 8.88}, {"member": "3.8 Å into the 4H-SiC from interface 2, 4H-SiC(11-20) under SiO₂ (at Si45, which was bonded to four C)", "note": "In HSE06's charge +2, +1 and 0 a neighbouring C has moved into the vacant site and left its own, which makes another defect. So a level between such a charge and another joins two different defects.", "HSE06": 11.79, "HISS": 12.74, "r²SCAN": 10.46}, {"member": "5.3 Å into the 4H-SiC from interface 2, 4H-SiC(11-20) under SiO₂ (at Si59, which was bonded to four C)", "note": "In HSE06's charge +2, +1 and 0 a neighbouring C has moved into the vacant site and left its own, which makes another defect. So a level between such a charge and another joins two different defects.", "HSE06": 11.76, "HISS": 12.73, "r²SCAN": 10.42}, {"member": "6.8 Å into the 4H-SiC from interface 2, 4H-SiC(11-20) under SiO₂ (at Si77, which was bonded to four C)", "note": "In HSE06's charge +2, +1 and 0 a neighbouring C has moved into the vacant site and left its own, which makes another defect. So a level between such a charge and another joins two different defects.", "HSE06": 11.92, "HISS": 12.86, "r²SCAN": 10.63}], "agreement": {"margin": 0.05, "all methods": {"on_each_member's_sign": {"agree": 5, "disagree": 0}, "on_each_pair's_order": {"agree": 9, "disagree": 0, "too_close_to_tell": 1}}, "HISS against HSE06": {"on_each_member's_sign": {"agree": 5, "disagree": 0}, "on_each_pair's_order": {"agree": 9, "disagree": 0, "too_close_to_tell": 1}, "mean_difference": 1.06, "mean_absolute_difference_as_percent_of_the_mean_size": 9.7, "mean_absolute_difference_in_changes_between_members_as_percent_of_their_mean_size": 11.6}, "r²SCAN against HSE06": {"on_each_member's_sign": {"agree": 5, "disagree": 0}, "on_each_pair's_order": {"agree": 9, "disagree": 0, "too_close_to_tell": 1}, "mean_difference": -1.2, "mean_absolute_difference_as_percent_of_the_mean_size": 11.0, "mean_absolute_difference_in_changes_between_members_as_percent_of_their_mean_size": 12.6}}}, {"quantity": "the level −2/−3, in eV over the valence edge of 4H-SiC", "methods_and_checks": ["Plane-wave PAW DFT, with waves that fade out about a cutoff of 510 eV and end at 561, the one k-point (¼, ¼, ¼) and 0.01 eV of Gaussian smearing. The meta-GGA r²SCAN and the screened hybrid HSE06 each relaxed all the atoms, at a fixed lattice. Each cell is a periodic stack of 200 to 350 atoms or so, and a charge's images are corrected for in a model of layered dielectrics. Each charge has the lowest form that a search found near that site with the charge kept at the defect. Where a level lies outside the stack's gap, one of its charges is only metastable, and may lie several eV over a form that gives its carrier to the bands. A layer's band edges are calculated apart, in the same functional on a k-mesh, and lined up by the potential at its inner atoms. They are the bulk material's, and lack a thin layer's confinement, though a monolayer's are those of the lone sheet. A crystal's have r²SCAN's shift from spin–orbit coupling, which nothing else has, and a glass's lie in the tails of its bands. Against 10 measured levels of dangling bonds at Si and SiC under SiO₂, HSE06 was 0.58 eV off on average (28% of the gap). That failed our check, as it did no better between like cases than predicting no change. On Si its +1/0 levels were on average 0.31 eV too low (28%), and its 0/−1 levels 0.13 eV too high (12%). On SiC those of a C adatom over a second-layer C, which may not be the measured centre, were 2.01 eV too high (62%). On the hollow site, which was tried afterwards, its +1/0 level was 0.43 eV too low (13%), and its 0/−1 level 0.92 eV too high (28%). Against 46 measured levels of main-group defects in bulk crystals, placed in the middle of such stacks' channels, HSE06 gave a value for 43, and was 0.13 eV off on average (7% of the gap). That missed our marks, but beat predicting no change between like cases. Against 24 measured levels of transition metals placed likewise, HSE06 was 0.18 eV off on average (13% of the gap). That passed our check. Against 9 measured levels in insulators, which are less surely assigned, HSE06 gave a value for 7, and was 0.54 eV off on average (8% of the insulator's calculated gap), mostly too low. That missed our marks, but beat predicting no change between like cases. Against 36 measured valence offsets at insulators, HSE06 was 0.73 eV off on average (36% of their size), mostly too low. That missed our marks, but beat predicting no change between like cases. HSE06's isotropic hyperfine couplings were a median of 22% from 9 measured ones. That missed our marks, but beat predicting no change between like cases."], "members": [{"member": "3.8 Å into the 4H-SiC from interface 2, 4H-SiC(11-20) under SiO₂ (at Si45, which was bonded to four C)", "note": "In HSE06's charge +2, +1 and 0 a neighbouring C has moved into the vacant site and left its own, which makes another defect. So a level between such a charge and another joins two different defects.", "HSE06": 2.82, "HISS": 3.26, "TASK": 2.49, "r²SCAN": 2.45}, {"member": "5.3 Å into the 4H-SiC from interface 2, 4H-SiC(11-20) under SiO₂ (at Si59, which was bonded to four C)", "note": "In HSE06's charge +2, +1 and 0 a neighbouring C has moved into the vacant site and left its own, which makes another defect. So a level between such a charge and another joins two different defects.", "HSE06": 2.85, "HISS": 3.29, "TASK": 2.51, "r²SCAN": 2.48}, {"member": "6.8 Å into the 4H-SiC from interface 2, 4H-SiC(11-20) under SiO₂ (at Si77, which was bonded to four C)", "note": "In HSE06's charge +2, +1 and 0 a neighbouring C has moved into the vacant site and left its own, which makes another defect. So a level between such a charge and another joins two different defects.", "HSE06": 2.74, "HISS": 3.18, "TASK": 2.41, "r²SCAN": 2.35}], "agreement": {"margin": 0.05, "HISS against HSE06": {"on_each_member's_sign": {"agree": 3, "disagree": 0}, "on_each_pair's_order": {"agree": 2, "disagree": 0, "too_close_to_tell": 1}, "mean_difference": 0.44, "mean_absolute_difference_as_percent_of_the_mean_size": 15.7, "mean_absolute_difference_in_changes_between_members_as_percent_of_their_mean_size": 0.0}, "TASK against HSE06": {"on_each_member's_sign": {"agree": 3, "disagree": 0}, "on_each_pair's_order": {"agree": 2, "disagree": 0, "too_close_to_tell": 1}, "mean_difference": -0.333, "mean_absolute_difference_as_percent_of_the_mean_size": 11.9, "mean_absolute_difference_in_changes_between_members_as_percent_of_their_mean_size": 9.1}, "r²SCAN against HSE06": {"on_each_member's_sign": {"agree": 3, "disagree": 0}, "on_each_pair's_order": {"agree": 2, "disagree": 0, "too_close_to_tell": 1}, "mean_difference": -0.377, "mean_absolute_difference_as_percent_of_the_mean_size": 13.4, "mean_absolute_difference_in_changes_between_members_as_percent_of_their_mean_size": 18.2}}}, {"quantity": "the level −3/−4, in eV over the valence edge of 4H-SiC", "methods_and_checks": ["Plane-wave PAW DFT, with waves that fade out about a cutoff of 510 eV and end at 561, the one k-point (¼, ¼, ¼) and 0.01 eV of Gaussian smearing. The meta-GGA r²SCAN and the screened hybrid HSE06 each relaxed all the atoms, at a fixed lattice. Each cell is a periodic stack of 200 to 350 atoms or so, and a charge's images are corrected for in a model of layered dielectrics. Each charge has the lowest form that a search found near that site with the charge kept at the defect. Where a level lies outside the stack's gap, one of its charges is only metastable, and may lie several eV over a form that gives its carrier to the bands. A layer's band edges are calculated apart, in the same functional on a k-mesh, and lined up by the potential at its inner atoms. They are the bulk material's, and lack a thin layer's confinement, though a monolayer's are those of the lone sheet. A crystal's have r²SCAN's shift from spin–orbit coupling, which nothing else has, and a glass's lie in the tails of its bands. Against 10 measured levels of dangling bonds at Si and SiC under SiO₂, HSE06 was 0.58 eV off on average (28% of the gap). That failed our check, as it did no better between like cases than predicting no change. On Si its +1/0 levels were on average 0.31 eV too low (28%), and its 0/−1 levels 0.13 eV too high (12%). On SiC those of a C adatom over a second-layer C, which may not be the measured centre, were 2.01 eV too high (62%). On the hollow site, which was tried afterwards, its +1/0 level was 0.43 eV too low (13%), and its 0/−1 level 0.92 eV too high (28%). Against 46 measured levels of main-group defects in bulk crystals, placed in the middle of such stacks' channels, HSE06 gave a value for 43, and was 0.13 eV off on average (7% of the gap). That missed our marks, but beat predicting no change between like cases. Against 24 measured levels of transition metals placed likewise, HSE06 was 0.18 eV off on average (13% of the gap). That passed our check. Against 9 measured levels in insulators, which are less surely assigned, HSE06 gave a value for 7, and was 0.54 eV off on average (8% of the insulator's calculated gap), mostly too low. That missed our marks, but beat predicting no change between like cases. Against 36 measured valence offsets at insulators, HSE06 was 0.73 eV off on average (36% of their size), mostly too low. That missed our marks, but beat predicting no change between like cases. HSE06's isotropic hyperfine couplings were a median of 22% from 9 measured ones. That missed our marks, but beat predicting no change between like cases."], "members": [{"member": "3.8 Å into the 4H-SiC from interface 2, 4H-SiC(11-20) under SiO₂ (at Si45, which was bonded to four C)", "note": "In HSE06's charge +2, +1 and 0 a neighbouring C has moved into the vacant site and left its own, which makes another defect. So a level between such a charge and another joins two different defects.", "HSE06": 3.37, "HISS": 3.87, "TASK": 3.05, "r²SCAN": 2.98}, {"member": "5.3 Å into the 4H-SiC from interface 2, 4H-SiC(11-20) under SiO₂ (at Si59, which was bonded to four C)", "note": "In HSE06's charge +2, +1 and 0 a neighbouring C has moved into the vacant site and left its own, which makes another defect. So a level between such a charge and another joins two different defects.", "HSE06": 3.31, "HISS": 3.82, "TASK": 2.97, "r²SCAN": 2.91}, {"member": "6.8 Å into the 4H-SiC from interface 2, 4H-SiC(11-20) under SiO₂ (at Si77, which was bonded to four C)", "note": "In HSE06's charge +2, +1 and 0 a neighbouring C has moved into the vacant site and left its own, which makes another defect. So a level between such a charge and another joins two different defects.", "HSE06": 3.23, "HISS": 3.72, "TASK": 2.91, "r²SCAN": 2.85}], "agreement": {"margin": 0.05, "HISS against HSE06": {"on_each_member's_sign": {"agree": 3, "disagree": 0}, "on_each_pair's_order": {"agree": 2, "disagree": 0, "too_close_to_tell": 1}, "mean_difference": 0.5, "mean_absolute_difference_as_percent_of_the_mean_size": 15.1, "mean_absolute_difference_in_changes_between_members_as_percent_of_their_mean_size": 14.3}, "TASK against HSE06": {"on_each_member's_sign": {"agree": 3, "disagree": 0}, "on_each_pair's_order": {"agree": 3, "disagree": 0}, "mean_difference": -0.327, "mean_absolute_difference_as_percent_of_the_mean_size": 9.9, "mean_absolute_difference_in_changes_between_members_as_percent_of_their_mean_size": 14.3}, "r²SCAN against HSE06": {"on_each_member's_sign": {"agree": 3, "disagree": 0}, "on_each_pair's_order": {"agree": 3, "disagree": 0}, "mean_difference": -0.39, "mean_absolute_difference_as_percent_of_the_mean_size": 11.8, "mean_absolute_difference_in_changes_between_members_as_percent_of_their_mean_size": 14.3}}}, {"quantity": "the formation energy of charge −3, in eV, with atoms exchanged with their elements and the Fermi level at the valence edge of 4H-SiC", "methods_and_checks": ["Plane-wave PAW DFT, with waves that fade out about a cutoff of 510 eV and end at 561, the one k-point (¼, ¼, ¼) and 0.01 eV of Gaussian smearing. The meta-GGA r²SCAN and the screened hybrid HSE06 each relaxed all the atoms, at a fixed lattice. Each cell is a periodic stack of 200 to 350 atoms or so, and a charge's images are corrected for in a model of layered dielectrics. Each charge has the lowest form that a search found near that site with the charge kept at the defect. Where a level lies outside the stack's gap, one of its charges is only metastable, and may lie several eV over a form that gives its carrier to the bands. A layer's band edges are calculated apart, in the same functional on a k-mesh, and lined up by the potential at its inner atoms. They are the bulk material's, and lack a thin layer's confinement, though a monolayer's are those of the lone sheet. A crystal's have r²SCAN's shift from spin–orbit coupling, which nothing else has, and a glass's lie in the tails of its bands. Against 10 measured levels of dangling bonds at Si and SiC under SiO₂, HSE06 was 0.58 eV off on average (28% of the gap). That failed our check, as it did no better between like cases than predicting no change. On Si its +1/0 levels were on average 0.31 eV too low (28%), and its 0/−1 levels 0.13 eV too high (12%). On SiC those of a C adatom over a second-layer C, which may not be the measured centre, were 2.01 eV too high (62%). On the hollow site, which was tried afterwards, its +1/0 level was 0.43 eV too low (13%), and its 0/−1 level 0.92 eV too high (28%). Against 46 measured levels of main-group defects in bulk crystals, placed in the middle of such stacks' channels, HSE06 gave a value for 43, and was 0.13 eV off on average (7% of the gap). That missed our marks, but beat predicting no change between like cases. Against 24 measured levels of transition metals placed likewise, HSE06 was 0.18 eV off on average (13% of the gap). That passed our check. Against 9 measured levels in insulators, which are less surely assigned, HSE06 gave a value for 7, and was 0.54 eV off on average (8% of the insulator's calculated gap), mostly too low. That missed our marks, but beat predicting no change between like cases. Against 36 measured valence offsets at insulators, HSE06 was 0.73 eV off on average (36% of their size), mostly too low. That missed our marks, but beat predicting no change between like cases. HSE06's isotropic hyperfine couplings were a median of 22% from 9 measured ones. That missed our marks, but beat predicting no change between like cases."], "members": [{"member": "3.8 Å into the 4H-SiC from interface 2, 4H-SiC(11-20) under SiO₂ (at Si45, which was bonded to four C)", "note": "In HSE06's charge +2, +1 and 0 a neighbouring C has moved into the vacant site and left its own, which makes another defect. So a level between such a charge and another joins two different defects.", "HSE06": 14.6, "HISS": 16.0, "r²SCAN": 12.92}, {"member": "5.3 Å into the 4H-SiC from interface 2, 4H-SiC(11-20) under SiO₂ (at Si59, which was bonded to four C)", "note": "In HSE06's charge +2, +1 and 0 a neighbouring C has moved into the vacant site and left its own, which makes another defect. So a level between such a charge and another joins two different defects.", "HSE06": 14.61, "HISS": 16.02, "r²SCAN": 12.9}, {"member": "6.8 Å into the 4H-SiC from interface 2, 4H-SiC(11-20) under SiO₂ (at Si77, which was bonded to four C)", "note": "In HSE06's charge +2, +1 and 0 a neighbouring C has moved into the vacant site and left its own, which makes another defect. So a level between such a charge and another joins two different defects.", "HSE06": 14.66, "HISS": 16.04, "r²SCAN": 12.98}], "agreement": {"margin": 0.05, "all methods": {"on_each_member's_sign": {"agree": 3, "disagree": 0}, "on_each_pair's_order": {"agree": 0, "disagree": 0, "too_close_to_tell": 3}}, "HISS against HSE06": {"on_each_member's_sign": {"agree": 3, "disagree": 0}, "on_each_pair's_order": {"agree": 0, "disagree": 0, "too_close_to_tell": 3}, "mean_difference": 1.4, "mean_absolute_difference_as_percent_of_the_mean_size": 9.6, "mean_absolute_difference_in_changes_between_members_as_percent_of_their_mean_size": null}, "r²SCAN against HSE06": {"on_each_member's_sign": {"agree": 3, "disagree": 0}, "on_each_pair's_order": {"agree": 1, "disagree": 0, "too_close_to_tell": 2}, "mean_difference": -1.69, "mean_absolute_difference_as_percent_of_the_mean_size": 11.6, "mean_absolute_difference_in_changes_between_members_as_percent_of_their_mean_size": null}}}, {"quantity": "the formation energy of charge −4, in eV, with atoms exchanged with their elements and the Fermi level at the valence edge of 4H-SiC", "methods_and_checks": ["Plane-wave PAW DFT, with waves that fade out about a cutoff of 510 eV and end at 561, the one k-point (¼, ¼, ¼) and 0.01 eV of Gaussian smearing. The meta-GGA r²SCAN and the screened hybrid HSE06 each relaxed all the atoms, at a fixed lattice. Each cell is a periodic stack of 200 to 350 atoms or so, and a charge's images are corrected for in a model of layered dielectrics. Each charge has the lowest form that a search found near that site with the charge kept at the defect. Where a level lies outside the stack's gap, one of its charges is only metastable, and may lie several eV over a form that gives its carrier to the bands. A layer's band edges are calculated apart, in the same functional on a k-mesh, and lined up by the potential at its inner atoms. They are the bulk material's, and lack a thin layer's confinement, though a monolayer's are those of the lone sheet. A crystal's have r²SCAN's shift from spin–orbit coupling, which nothing else has, and a glass's lie in the tails of its bands. Against 10 measured levels of dangling bonds at Si and SiC under SiO₂, HSE06 was 0.58 eV off on average (28% of the gap). That failed our check, as it did no better between like cases than predicting no change. On Si its +1/0 levels were on average 0.31 eV too low (28%), and its 0/−1 levels 0.13 eV too high (12%). On SiC those of a C adatom over a second-layer C, which may not be the measured centre, were 2.01 eV too high (62%). On the hollow site, which was tried afterwards, its +1/0 level was 0.43 eV too low (13%), and its 0/−1 level 0.92 eV too high (28%). Against 46 measured levels of main-group defects in bulk crystals, placed in the middle of such stacks' channels, HSE06 gave a value for 43, and was 0.13 eV off on average (7% of the gap). That missed our marks, but beat predicting no change between like cases. Against 24 measured levels of transition metals placed likewise, HSE06 was 0.18 eV off on average (13% of the gap). That passed our check. Against 9 measured levels in insulators, which are less surely assigned, HSE06 gave a value for 7, and was 0.54 eV off on average (8% of the insulator's calculated gap), mostly too low. That missed our marks, but beat predicting no change between like cases. Against 36 measured valence offsets at insulators, HSE06 was 0.73 eV off on average (36% of their size), mostly too low. That missed our marks, but beat predicting no change between like cases. HSE06's isotropic hyperfine couplings were a median of 22% from 9 measured ones. That missed our marks, but beat predicting no change between like cases."], "members": [{"member": "3.8 Å into the 4H-SiC from interface 2, 4H-SiC(11-20) under SiO₂ (at Si45, which was bonded to four C)", "note": "In HSE06's charge +2, +1 and 0 a neighbouring C has moved into the vacant site and left its own, which makes another defect. So a level between such a charge and another joins two different defects.", "HSE06": 17.97, "HISS": 19.86, "r²SCAN": 15.89}, {"member": "5.3 Å into the 4H-SiC from interface 2, 4H-SiC(11-20) under SiO₂ (at Si59, which was bonded to four C)", "note": "In HSE06's charge +2, +1 and 0 a neighbouring C has moved into the vacant site and left its own, which makes another defect. So a level between such a charge and another joins two different defects.", "HSE06": 17.92, "HISS": 19.84, "r²SCAN": 15.81}, {"member": "6.8 Å into the 4H-SiC from interface 2, 4H-SiC(11-20) under SiO₂ (at Si77, which was bonded to four C)", "note": "In HSE06's charge +2, +1 and 0 a neighbouring C has moved into the vacant site and left its own, which makes another defect. So a level between such a charge and another joins two different defects.", "HSE06": 17.89, "HISS": 19.76, "r²SCAN": 15.83}], "agreement": {"margin": 0.05, "all methods": {"on_each_member's_sign": {"agree": 3, "disagree": 0}, "on_each_pair's_order": {"agree": 1, "disagree": 0, "too_close_to_tell": 2}}, "HISS against HSE06": {"on_each_member's_sign": {"agree": 3, "disagree": 0}, "on_each_pair's_order": {"agree": 1, "disagree": 0, "too_close_to_tell": 2}, "mean_difference": 1.89, "mean_absolute_difference_as_percent_of_the_mean_size": 10.6, "mean_absolute_difference_in_changes_between_members_as_percent_of_their_mean_size": 62.5}, "r²SCAN against HSE06": {"on_each_member's_sign": {"agree": 3, "disagree": 0}, "on_each_pair's_order": {"agree": 1, "disagree": 0, "too_close_to_tell": 2}, "mean_difference": -2.08, "mean_absolute_difference_as_percent_of_the_mean_size": 11.6, "mean_absolute_difference_in_changes_between_members_as_percent_of_their_mean_size": 62.5}}}]}